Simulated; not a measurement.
{"material": "amorphous Ge₃₆As₂₇P₇Te₃₀", "nominal_atomic_percent": {"As": 27.0, "Ge": 36.0, "P": 7.0, "Te": 30.0}, "how_its_cells_were_made": "A learned potential (a NEP) cooled 6 melts of about 100 atoms (starting temperature 1200 K) at 0.7 K/ps, under 0.3 GPa, and another, PET-MAD, annealed them. VASP, in r²SCAN+rVV10 without spin, then relaxed each glass's atoms and volume at 0 K. The melts were cooled under a load, which was chosen to bring six trial glasses near their measured densities. So fast a quench leaves more disorder than a real glass has, and the composition may really crystallise or unmix.", "cell": "Number 6 of 6. One cell's values scatter about the glass's.", "atoms_in_the_cell": {"As": 27, "Ge": 36, "P": 7, "Te": 30}, "structure": {"method": "A learned potential's quench, last relaxed in r²SCAN+rVV10 by our DFT code.", "cubic_cell_side_angstrom": 14.051, "positions_angstrom": {"As": [[9.64, 13.94, 5.41], [7.35, 6.5, 12.37], [2.03, 6.38, 1.96], [10.92, 12.99, 8.64], [5.72, 5.67, 9.1], [2.82, 8.11, 0.3], [2.12, 2.66, 7.59], [7.12, 1.78, 4.0], [12.06, 13.42, 5.13], [1.54, 9.84, 7.7], [2.81, 13.12, 9.26], [3.05, 3.42, 0.47], [13.87, 7.31, 2.64], [5.43, 1.84, 10.24], [8.63, 0.08, 3.19], [5.66, 11.17, 9.44], [4.46, 4.93, 13.0], [13.56, 11.34, 8.17], [2.9, 10.86, 5.88], [2.6, 6.48, 12.45], [1.57, 12.86, 5.3], [5.35, 0.02, 6.65], [14.0, 1.37, 8.08], [7.21, 9.17, 9.52], [11.61, 10.95, 11.66], [0.62, 11.11, 0.9], [12.4, 1.59, 6.22]], "Ge": [[6.33, 9.99, 13.37], [8.88, 3.44, 3.61], [11.45, 8.7, 9.17], [6.79, 5.42, 5.02], [6.16, 1.63, 1.65], [12.63, 6.06, 12.7], [8.86, 11.68, 5.98], [13.69, 11.61, 10.66], [2.44, 5.48, 5.68], [8.77, 3.57, 10.67], [11.95, 7.25, 7.14], [1.01, 9.7, 11.39], [0.97, 13.27, 7.66], [10.48, 13.05, 11.09], [8.06, 12.46, 11.34], [7.75, 9.21, 3.94], [9.91, 6.83, 5.63], [1.6, 13.57, 13.66], [13.04, 7.78, 0.37], [3.61, 0.24, 4.92], [3.49, 2.65, 4.04], [3.9, 1.08, 8.41], [11.57, 2.94, 0.01], [6.55, 13.64, 13.17], [7.73, 5.4, 2.56], [10.35, 1.34, 7.84], [3.84, 8.05, 10.98], [1.01, 6.09, 7.87], [4.28, 12.03, 7.57], [4.39, 4.08, 10.61], [12.31, 11.31, 14.02], [6.83, 12.44, 3.28], [12.39, 0.38, 2.83], [9.45, 7.92, 12.13], [3.32, 10.45, 10.69], [11.67, 1.02, 12.1]], "P": [[7.45, 12.7, 9.09], [6.72, 11.14, 5.17], [0.78, 9.16, 13.71], [4.69, 3.4, 2.18], [9.16, 11.48, 8.31], [6.07, 7.39, 10.66], [7.96, 10.0, 11.63]], "Te": [[0.22, 8.16, 6.06], [1.84, 3.86, 9.91], [7.64, 3.55, 0.34], [9.05, 4.28, 6.16], [7.43, 7.76, 6.26], [7.78, 11.57, 0.88], [13.99, 4.01, 13.52], [0.76, 0.86, 1.87], [10.99, 9.3, 0.95], [11.48, 2.92, 2.96], [3.58, 1.3, 13.08], [0.15, 0.11, 11.35], [13.63, 7.5, 10.48], [11.0, 13.39, 0.85], [4.08, 11.35, 13.09], [7.46, 2.32, 8.64], [9.61, 6.81, 9.64], [8.52, 1.52, 12.65], [10.01, 6.71, 3.0], [1.12, 3.7, 4.18], [10.28, 10.0, 4.64], [11.32, 2.82, 10.0], [10.24, 5.27, 13.48], [3.77, 7.4, 8.39], [3.55, 7.22, 3.93], [4.43, 13.24, 2.63], [4.74, 3.95, 6.12], [6.3, 7.63, 0.45], [0.27, 9.86, 3.21], [12.76, 4.81, 6.9]]}}, "density": {"method": "The volume that VASP's r²SCAN+rVV10 gave after the learned potential's quench.", "known_error": "It was about 4% under the measured density in 32 chalcogenide glasses and films.", "g_per_cm3": 5.2}, "thermal_conductivity": {"method": "Calculated by the harmonic theory of Allen and Feldman, in r²SCAN+rVV10 without spin, by our plane-wave PAW DFT code. That relaxed the cell's atoms again at its volume, to 0.003 eV/Å, and found its force constants by perturbation theory, at 300 eV and Γ. They were interpolated to 4×4×4 wavevectors. The long-ranged forces of the Born charges are left out in this cell, where the filled and empty levels at that k-point, which may be a defect's, lie within 0.5 eV, and the levels there are smeared by 0.05 eV. A mode's diffusivity sums its couplings to the others by the heat flux, and we gave that sum's delta function a Gaussian's standard deviation of 0.42 meV, which is four spacings of the lower half of the modes. The modes have Bose–Einstein statistics, and the structure is frozen at every temperature. Anharmonicity, the long free paths of sound waves, any electrons' heat and a film's interfaces are left out.", "known_error": "It usually reads low, and it failed its check on changes. For about 35 chalcogenide glasses and films at room temperature, it gave a median of about 0.75 of the measured value, and 0.6 to 1.15 for eight in ten. Most bulk selenides read about 0.7, as did Ge₂Sb₂Te₅, the best-measured film, while one laboratory's films and two Te-rich glasses mostly read high. It followed the changes among bulk Ge–Ga–Se glasses, but among like tellurides it did worse than assuming none. Other temperatures are unchecked, and many such glasses soften or crystallise below 600 K.", "at_300_k_w_per_m_k": 0.167, "along_x_y_and_z_at_300_k_w_per_m_k": [0.163, 0.175, 0.164], "by_temperature_w_per_m_k": {"100 K": 0.152, "150 K": 0.161, "200 K": 0.165, "250 K": 0.166, "300 K": 0.167, "400 K": 0.168, "500 K": 0.169, "600 K": 0.169}}, "run_times": ["r²SCAN+rVV10 relaxation, perturbation theory and Allen–Feldman sums in our DFT code (100 atoms): 879 s on 16 vCPUs (AMD EPYC)."]}